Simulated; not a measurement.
{"formula": "Ba6Co2ON6", "space_group": "R-3", "property": "magnetic moments under pressure", "method": {"name": "r²SCAN, from cells of slightly less and more volume with the shape and atoms relaxed, at 0 K", "program": "dft", "known_error": "In our tests of r²SCAN on three strongly magnetic metals, the net moment's fall with pressure was within 12% of the measured one in two of them, but three times too small in YFe₂, and in 29 crystals whose d ln m/d ln V was 1 or more, another meta-GGA found no magnetic order in half, and typically differed by a factor of two in the rest."}, "notes": ["The remaining notes are on the crystal's structure and ground state.", "r²SCAN can give a metal moments that are too large, or that the real one lacks, and can choose the wrong order."], "caution": "Some of these results are doubtful; see the notes after them.", "structure": {"cell": {"a": 7.941, "c": 17.164}, "sites": [["Ba", "18f", 0.0173, 0.4169, 0.7491], ["Co", "6c", 0, 0, 0.248], ["O", "3a", 0, 0, 0], ["N", "18f", 0.0059, 0.219, 0.247]], "relaxed_in": "r²SCAN", "starting_structure": "a calculated one from the Open Quantum Materials Database"}, "values": {"log_moment_slope_with_log_volume": 0.08, "hydrostatic_bulk_modulus_GPa": 54.0}, "ground_state": {"method": "r²SCAN", "program": "dft", "energy_above_hull_meV_per_atom": 35, "magnetic_order": "ferromagnetic", "kind_of_order_is_decided_in_this_method": false}, "notes_on_the_results": {"notes": ["With 2% less and more volume (steps of 0.02 in ln V), and the shape and atoms relaxed, in the same magnetic order, the pressure changes by +1.14 and −1.02 GPa, which is a bulk modulus of 54.0 GPa. Each 1% of volume changes a by 0.28% and c by 0.44%.", "The integral of the spin density's size, which is 0.44 μB per atom, changes by −0.18% when squeezed and by +0.16% when stretched, so d ln m/d ln V is 0.08. The net moment doesn't change.", "Its elastic constants didn't settle whether the structure is mechanically stable, and these results are for it with its symmetry kept.", "The remaining notes are on the crystal's structure and ground state.", "The magnetic order is undecided, since the lowest states are too close to rank with confidence.", "A distortion to a lower symmetry strains the crystal by up to 0.5% and shifts atoms by up to 0.03 Å, which is averaged out in the structure that is given.", "The ground state's Fermi level lies about 0.9 eV above a gap of about 0.4 eV, with 2 electrons between them for every 15 atoms.", "Without a U, r²SCAN may turn an insulating nitride with moments into a metal: in our tests HSE06 opened a gap of over 0.3 eV in 12 of 40 such metals."]}, "run_times": {"this_property": ["r²SCAN relaxation in a fixed cell, 11 runs (15 atoms, 7×7×7 k-mesh, spin-polarised): from 75 s (1 step) to 4.1 min (5 steps) on 16 vCPUs (AMD EPYC), summing to 29 min."]}}